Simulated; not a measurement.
{"formula": "Li2CuSb", "space_group": "F-43m", "property": "Mössbauer parameters", "of": {"nucleus": "121Sb"}, "method": {"name": "r²SCAN", "program": "dft", "known_error": "In our tests its isomer shifts missed 16 measured ones by 0.5 mm/s on average, and its quadrupole couplings missed 83 measured ones of various elements, three of them Sb's, by 10% in the median."}, "notes": ["The parameters are for atoms at rest. Velocities are for the γ ray of 37.13 keV.", "The isomer shift is against InSb, from the density at the nucleus by a straight line that is fitted to the measured shifts of 16 sites. In our tests that line put InSb itself at +0.47 mm/s, and not at zero. How well it ranks similar crystals hasn't been tested.", "The values leave out spin–orbit coupling.", "The remaining notes are on the crystal's structure and ground state.", "A real form can lie above another if it is made at high pressure or temperature. DFT can also misrank two forms, as r²SCAN puts rutile above anatase, and hcp Co above bcc.", "With spin–orbit coupling a gap in r²SCAN is usually too narrow, so it needn't be nearer the real one than the gap without."], "caution": "The crystal's structure or ground state is in some doubt; see the notes after the results.", "values": {"sites": {"Sb": {"isomer_shift_mm_per_s": 2.16, "quadrupole_coupling_mm_per_s": 0}}}, "structure": {"cell": {"a": 6.298}, "sites": [["Li", "4a", 0, 0, 0], ["Li", "4c", 0.25, 0.25, 0.25], ["Cu", "4b", 0.5, 0.5, 0.5], ["Sb", "4d", 0.75, 0.75, 0.75]], "relaxed_in": "r²SCAN", "starting_structure": "a calculated one from the Materials Project"}, "ground_state": {"method": "r²SCAN", "program": "dft", "energy_above_hull_meV_per_atom": 33, "magnetic_order": "none"}, "notes_on_the_results": {"notes": ["By Löwdin's projections, Sb's valence shell holds 1.63 s and 4.65 p electrons. These counts move charge from anions to cations, so they compare only between sites with like neighbours, and to about 0.03 electron. In a few test crystals an s electron was worth about −19 mm/s of shift, and a p electron +1.", "The remaining notes are on the crystal's structure and ground state.", "Another structure of this formula, one built by analogy with a form of Li₂CuAs, in space group P6_3/mmc, lies 7 meV per atom below the crystal.", "Without spin–orbit coupling, a narrow gap in r²SCAN of a compound of Sb, Te, Hg or Tl can be too wide as well as too narrow."]}, "run_times": {"this_property": ["r²SCAN single point with electric field gradients (4 atoms, 9×9×9 k-mesh): 4 s on 4 vCPUs (AMD EPYC).", "r²SCAN single point (4 atoms, 9×9×9 k-mesh): 4 s on 4 vCPUs (AMD EPYC).", "Together these used 32 vCPU-seconds."]}}